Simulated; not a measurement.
{"formula": "CaTa3S6", "space_group": "P6_3/mcm", "property": "optical response and colour of a metal", "method": {"name": "r²SCAN", "program": "dft", "known_error": "In our tests on 21 metals, its reflectance near 633 nm missed the measured one by 4 percentage points in the median, but by 19 to 28 in copper, TiN and AuAl₂, and in an earlier test by 38 in VN."}, "notes": ["The spectrum is that of independent particles, without local fields or spin–orbit coupling. The free electrons' damping isn't calculated, but taken as 0.1 eV. The transitions between bands are smeared by 0.1 eV, and their lifetimes, which would smooth peaks and dips, are left out.", "A reflectance is a flat surface's at normal incidence, and the colour is that of its mirror reflection in daylight. They and ε are means over polarisations. The film is free-standing and has that mean ε, and the sunlight is AM1.5G. The sphere is far smaller than the wavelength, and a value for a range is a mean over photon energy.", "The lowest plasmon is taken as the first energy at which ε₁ rises through zero with an ε₂ under 2, or under 5 if that zero is sharp. The strongest peak of energy loss can lie far higher."], "structure": {"cell": {"a": 5.799, "c": 14.265}, "sites": [["Ca", "2b", 0, 0, 0], ["Ta", "2a", 0, 0, 0.25], ["Ta", "4c", "1/3", "2/3", 0.25], ["S", "12k", 0.3359, 0, 0.1412]], "relaxed_in": "r²SCAN", "starting_structure": "a guess, made by putting other elements into another crystal's structure, and relaxing or resizing it with learned potentials"}, "values": {"unscreened_plasma_energy_of_free_electrons_eV": 2.25, "least_unscreened_plasma_energy_over_polarisations_eV": 1.01, "polarisation_of_plasmon_and_onset": "across c", "lowest_plasmon_eV": 0.87, "interband_onset_eV": null, "width_of_clear_window_above_plasmon_eV": 1.11, "reflectance_percent": {"450 nm": 38, "550 nm": 30, "633 nm": 30, "650 nm": 29}, "permittivity_at_633_nm": {"ε1": 12, "ε2": 1.2}, "interband_ε2": {"0.5 eV": 0.59, "0.75 eV": 0.0, "1 eV": 0.0, "1.25 eV": 0.0, "1.5 eV": 0.0, "2 eV": 1.5, "3 eV": 8.9, "5 eV": 7.5}, "colour_CIELAB": {"L*": 63, "a*": 2, "b*": -8, "C*": 8}, "sunlight_absorbed_by_an_opaque_piece_percent": 71, "daylight_through_a_10_nm_film_percent": 55, "width_of_hyperbolic_range_eV": 0.27, "absorption_of_a_small_sphere_in_water_um2_per_um3": {"400 to 700 nm": 5.7, "700 to 1350 nm": 0.52}, "mean_interband_ε2_from_800_to_2500_nm": 0.04}, "ground_state": {"method": "r²SCAN", "program": "dft", "energy_above_hull_meV_per_atom": 0, "magnetic_order": "none"}, "notes_on_the_results": {"notes": ["The free electrons' plasma energy is 2.25 eV (2.7 across c and 1.0 along c). The plasmon is given for light polarised across c, where the crystal conducts best. With the transitions between bands, the lowest plasmon lies at 0.87 eV, where that polarisation's ε₁ rises through zero and ε₂, with the free electrons' part, is 1.1. By axis, the lowest plasmons are: 0.87 eV across c and none under 8 eV (a zero at 0.48 eV is too damped) along c.", "Up to 8 eV, the mean ε₂ of the transitions between bands has local peaks of 11 at 2.8 eV, 10 at 5.4 eV and 9.6 at 6.8 eV. For light polarised across c, the ε₂ of the transitions between bands is already over 1 at 0.3 eV, the lowest energy that is looked at, so no onset is given. But it falls under 1 higher up. Counting only energies below 5 eV, it stays there longest from 0.39 eV, and that stretch ends at 1.98 eV. It stays under 1 from the plasmon up to 1.98 eV, which is a clear window of 1.11 eV.", "At 633 nm, depending on the polarisation, it reflects 32% across c and 24% along c, a contrast of 9 points by the unrounded values.", "Between 0.5 and 5 eV, a small sphere of it in water absorbs with its most prominent peak at 0.75 eV, where its cross-section for each volume is 32 μm² per μm³ and ε is −3.4 + 1.6i for the polarisation that absorbs most. The sphere's plasmon needs ε₁ near −3.5 and a small ε₂.", "From 0.54 eV to 0.81 eV the crystal is hyperbolic: ε₁ is negative for one polarisation and positive for another, and in both larger in size than ε₂. The loss matters least at 0.59 eV, where ε is −12 + 3.5i across c and 2.5 + 0.71i along c. Its lower end is set by the positive ε₁, and just beyond it ε is 1.2 + 1.3i along c. Its upper end is set by the negative ε₁, and just beyond it ε is −1.2 + 1.3i across c."]}, "run_times": {"this_property": ["r²SCAN single point with independent-particle optics (20 atoms, 192 k-points, 244 bands, k·p interpolation between the k-points): 2.9 min on 4 vCPUs (AMD EPYC)."]}}